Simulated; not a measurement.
{"formula": "Na2AgNiF6", "space_group": "P2_1/c", "property": "magnetic ground state among collinear orders", "method": {"name": "r²SCAN+U (U = 2.4 eV on Ni)", "program": "dft", "known_error": "On oxides and halides with a U in our tests, it told rightly whether a magnet has a net moment or is an antiferromagnet in 158 of 184, missed measured ordered moments by 0.3 μB on average, and gave an order to 10 of 11 that really have none. Its competing phases and elements may have used any of our builds. Put on one zero, their energies agreed within 0.13 meV per atom in nine of ten, but about one magnetic run in fifty ended in another state."}, "notes": ["The moments are spins alone, and a site's is that within a sphere whose radius is about 0.4 of its atom's shortest bond.", "A label such as F1 counts that element's sites, in the structure's order."], "caution": "Some of these results are doubtful; see the notes after them.", "values": {"magnetic_order": "ferrimagnetic", "kind_of_order_is_decided_in_this_method": false, "net_moment_μB_per_formula_unit": 1.0, "magnetisation_T": 0.093, "site_moments_μB": {"Ag": -0.53, "Ni": 1.67, "F1": -0.07, "F2": -0.06}, "list_of_orders": [{"order": "the ground state's order (spins opposed in all of the Ag–Ni pairs at 3.86 Å, all at 4.22 Å and none of the Ag–Ag pairs at 5.30 Å)", "energy_meV_per_magnetic_atom": -65}, {"order": "spins opposed in all of the Ag–Ni pairs at 3.86 Å, half at 4.22 Å and none of the Ag–Ag pairs at 5.30 Å", "energy_meV_per_magnetic_atom": -65}, {"order": "spins opposed in all of the Ag–Ni pairs at 3.86 Å, none at 4.22 Å and none of the Ag–Ag pairs at 5.30 Å", "energy_meV_per_magnetic_atom": -65}, {"order": "parallel spins", "energy_meV_per_magnetic_atom": 0}]}, "structure": {"cell": {"a": 5.342, "b": 5.634, "c": 9.889, "beta": 122.68}, "sites": [["Na", "4e", 0.2222, 0.061, 0.7442], ["Ag", "2a", 0, 0, 0], ["Ni", "2d", 0.5, 0, 0.5], ["F", "4e", 0.1435, 0.1942, 0.4413], ["F", "4e", 0.2305, 0.7125, 0.4187], ["F", "4e", 0.4138, 0.0665, 0.2846]], "relaxed_in": "r²SCAN+U (U = 2.4 eV on Ni)", "starting_structure": "a calculated one from the Alexandria database"}, "ground_state": {"method": "r²SCAN+U", "program": "dft", "energy_above_hull_meV_per_atom": 15}, "notes_on_the_results": {"notes": ["By their coarse meshes of k-points, the list's energies can be several meV off.", "The magnetic order is undecided, since the lowest states are too close to rank with confidence. One of them has opposed spins and no net moment, and the values are for another. Spins are opposed in all of the Ag–Ni pairs at 3.88 Å and in all at 4.16 Å. The pairs that F bridges at over 140° are Ag–F–Ni at 3.88 Å (144°), all opposed.", "This is the lowest state found from 15 collinear starts. The list's distances and energies, per Ag or Ni atom, are from rougher runs with fewer k-points, on the structure relaxed from parallel spins. With the two compared states relaxed and with the full k-points, this state lies 73 meV per Ag or Ni atom below parallel spins. The gap depends on the order: in r²SCAN+U and on the same k-points, another state, with opposed spins and no net moment, has a gap that is 0.22 eV wider. The list leaves out further states, from −35 up.", "The electrons with a U may settle in several states, and this is the lowest that a search found in this cell.", "The crystal has moments on Ag, which has no U, and in our tests on such compounds the gap in r²SCAN+U was typically a third of HSE06's."]}}